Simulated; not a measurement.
{"material": "amorphous Ni₅₅N₂₀Al₁₄B₁₁", "family": "amorphous metals", "design": {"base": "Ni", "second": "N", "second_percent": 20, "third": "B", "third_percent": 11, "fourth": "Al", "fourth_percent": 14}, "nominal_atomic_percent": {"Al": 14.0, "B": 11.0, "N": 20.0, "Ni": 55.0}, "method": "One cell of this glass, which learned potentials quenched from the melt and DFT then relaxed. One cell's values scatter about the glass's. Where there is nitrogen, springs keep its atoms from pairing while a cell is hot, so a real melt might lose that nitrogen as gas. So fast a quench leaves more disorder than a real glass has, and the composition may really crystallise or unmix. VASP then calculated the cells in r²SCAN at one k-point, without spin. A cell counts as relaxed if no force is over 0.15 eV/Å. For the moduli, our DFT code relaxed the atoms of this cell further, to a tolerance of 0.01 eV/Å, in r²SCAN at one k-point, at VASP's volume and with spin treated as in VASP. No atom moved by more than 0.10 Å. Our DFT code then relaxed the atoms again under each of six strains, at ±1%. A cell gives no moduli if an atom then moves by over 0.15 Å. One k-point is coarse for a metal, so a finer mesh could move the moduli either way. The moduli are Voigt's averages, an upper bound. Neighbours are counted within the mean of their solid-angle shells (but within 0.4 Å of the sum of their covalent radii for a pair with N, or of B or P with B, Si, P or Ge), and their means are over the atoms. The mean bond length is over all those pairs. The check against measurements used each kind of bond's median instead, and not this mean. The formation energy is from the elements' crystals and molecules, whose runs had their own cutoff and k-meshes, with no correction.", "check_against_measurements": {"summary": "Against measurements on amorphous metals, this method's mean error, and its root-mean-square error in a change, were: density 3% high and 9% (31 cases); Young's modulus 9% low and 17% (58 cases, and 2 with no value). Over amorphous materials of all sorts, they were 1% high and 2% for 50 bond lengths, and 1% high and 13% for 53 coordination numbers. No formation energy or thermal conductivity was compared. Magnetisations were compared almost only for alloys rich in Fe, Co and Ni. The spins start parallel, so a dilute alloy can keep a moment here and really be no ferromagnet, as Co₄₅Y₅₅ did, with 0.12 T. Moduli for which DFT relaxed the atoms under strain, as here, weren't compared with measurements. In those that were, a learned potential proposed how the atoms shift, which relaxes them less fully, and so gives stiffer values. So this record's method is probably further below measured moduli, on average, than that comparison shows.", "properties": {"density": {"bar": "missed, with an error in a change of 9%, against a bar of 5.5% and 80% for predicting no change", "least_change_taken_as_resolved": "10%"}, "Young's modulus": {"bar": "unchecked", "least_change_taken_as_resolved": "22%"}}}, "atoms_in_the_cell": {"Al": 14, "B": 11, "N": 21, "Ni": 56}, "density_g_per_cm3": 6.478, "youngs_modulus_gpa": 127.708, "mean_coordination": 10.02, "mean_bond_length_angstrom": 2.411, "formation_energy_ev_per_atom": -0.213, "bulk_modulus_gpa": 161.337, "shear_modulus_gpa": 46.675, "failures": [], "structure_from_the_learned_potential": {"cubic_cell_side_angstrom": 10.178, "positions_angstrom": {"Al": [[7.754, 8.888, 5.386], [6.087, 7.805, 7.872], [8.789, 5.918, 9.359], [9.716, 5.095, 4.478], [4.084, 2.256, 0.459], [4.63, 5.407, 6.55], [4.861, 2.012, 5.564], [0.995, 0.462, 5.435], [9.805, 8.618, 1.698], [2.842, 8.002, 7.582], [7.062, 0.444, 8.802], [2.489, 4.484, 8.428], [7.112, 8.178, 0.53], [10.011, 8.207, 8.854]], "B": [[7.449, 5.489, 1.416], [7.17, 5.571, 7.181], [3.74, 5.117, 0.727], [8.258, 3.052, 7.584], [2.013, 6.268, 5.562], [2.198, 6.918, 9.96], [0.045, 2.578, 0.566], [5.093, 3.802, 9.033], [9.119, 2.828, 3.725], [5.916, 0.178, 2.687], [2.053, 9.198, 0.819]], "N": [[10.056, 10.055, 8.745], [6.381, 8.98, 9.238], [8.98, 7.674, 0.215], [4.94, 7.27, 3.703], [3.164, 9.245, 3.107], [4.701, 4.081, 0.278], [4.474, 7.132, 7.288], [1.262, 3.183, 7.664], [1.509, 7.374, 8.766], [2.949, 5.198, 5.632], [1.938, 7.597, 6.003], [4.264, 4.047, 7.884], [7.151, 6.342, 8.375], [2.727, 5.556, 9.949], [3.866, 5.692, 2.046], [3.193, 2.796, 2.925], [0.852, 5.397, 2.119], [2.439, 7.851, 0.845], [6.611, 9.382, 1.859], [3.078, 9.828, 8.139], [6.533, 6.477, 0.976]], "Ni": [[2.78, 0.446, 9.826], [0.141, 7.238, 5.535], [5.732, 9.996, 6.519], [1.936, 2.114, 1.662], [9.903, 1.336, 2.569], [7.466, 2.168, 2.85], [9.97, 9.101, 4.064], [6.328, 8.36, 3.507], [6.607, 0.794, 4.533], [8.959, 1.053, 4.782], [0.487, 0.38, 0.344], [8.888, 4.758, 6.706], [3.492, 7.521, 2.445], [7.0, 2.786, 9.17], [6.485, 5.099, 9.78], [3.19, 3.603, 4.62], [5.129, 7.713, 5.487], [4.927, 2.057, 2.978], [9.419, 6.111, 1.576], [2.247, 8.723, 4.575], [8.41, 1.512, 0.783], [7.519, 1.421, 6.744], [4.759, 2.009, 7.986], [1.534, 9.97, 2.571], [0.783, 2.755, 4.436], [0.413, 6.083, 7.802], [9.88, 3.809, 8.675], [1.382, 0.431, 7.85], [5.735, 5.905, 2.622], [8.55, 7.11, 3.739], [4.033, 5.743, 4.131], [2.311, 2.258, 6.436], [6.184, 3.559, 1.445], [3.874, 0.142, 1.801], [3.381, 0.193, 6.395], [6.399, 3.746, 6.979], [4.519, 9.889, 4.209], [7.872, 4.56, 3.089], [1.053, 4.558, 0.424], [1.54, 2.421, 9.377], [2.794, 1.353, 4.07], [1.172, 4.465, 6.195], [7.029, 5.756, 5.255], [6.073, 1.081, 0.879], [8.112, 9.906, 2.842], [8.546, 3.923, 0.591], [4.764, 9.908, 8.885], [0.029, 3.753, 2.365], [9.205, 1.484, 8.788], [0.923, 6.93, 3.15], [5.773, 3.902, 4.306], [8.497, 7.203, 6.981], [7.894, 3.212, 5.161], [9.969, 2.383, 6.661], [2.386, 4.49, 2.563], [9.343, 9.851, 6.957]]}}, "structure_relaxed_by_dft": {"cubic_cell_side_angstrom": 10.149, "positions_angstrom": {"Al": [[7.727, 8.853, 5.395], [6.061, 7.769, 7.869], [8.783, 5.931, 9.331], [9.759, 5.057, 4.339], [3.866, 2.491, 0.857], [4.598, 5.324, 6.556], [4.878, 1.997, 5.58], [1.025, 0.485, 5.413], [9.77, 8.581, 1.729], [2.829, 7.965, 7.574], [7.103, 0.401, 8.773], [2.419, 4.5, 8.445], [7.1, 8.125, 0.571], [9.995, 8.213, 8.878]], "B": [[7.402, 5.403, 1.391], [7.173, 5.558, 7.136], [3.736, 5.164, 0.764], [8.258, 3.098, 7.532], [1.999, 6.17, 5.656], [2.222, 6.947, 9.96], [10.089, 2.504, 0.553], [5.045, 3.772, 9.043], [9.081, 2.79, 3.734], [6.051, 0.315, 2.449], [2.195, 9.285, 0.786]], "N": [[10.034, 10.04, 8.71], [6.401, 8.929, 9.247], [8.96, 7.652, 0.242], [4.884, 7.239, 3.778], [3.187, 9.307, 3.173], [4.692, 4.125, 0.311], [4.445, 7.048, 7.317], [1.299, 3.123, 7.624], [1.503, 7.378, 8.777], [2.975, 5.139, 5.594], [1.921, 7.522, 6.003], [4.195, 4.012, 7.913], [7.158, 6.319, 8.337], [2.717, 5.582, 9.961], [3.856, 5.742, 2.078], [3.258, 2.746, 2.804], [0.823, 5.374, 2.145], [2.537, 7.918, 0.822], [6.641, 9.257, 1.959], [3.068, 9.79, 8.119], [6.517, 6.426, 0.989]], "Ni": [[2.892, 0.591, 9.78], [0.144, 7.126, 5.459], [5.742, 9.95, 6.51], [1.74, 2.066, 1.726], [9.763, 1.282, 2.485], [7.459, 2.113, 2.835], [9.976, 9.046, 4.164], [6.314, 8.256, 3.536], [6.63, 0.789, 4.541], [8.958, 1.052, 4.775], [0.527, 0.352, 0.311], [8.898, 4.78, 6.576], [3.495, 7.578, 2.443], [6.959, 2.774, 9.083], [6.417, 5.106, 9.708], [3.196, 3.537, 4.546], [5.067, 7.672, 5.544], [5.034, 2.0, 3.006], [9.379, 6.073, 1.588], [2.284, 8.692, 4.604], [8.201, 1.518, 0.722], [7.492, 1.42, 6.739], [4.737, 1.996, 8.008], [1.492, 9.882, 2.558], [0.824, 2.712, 4.312], [0.454, 6.107, 7.74], [9.883, 3.89, 8.573], [1.395, 0.487, 7.822], [5.741, 5.924, 2.667], [8.53, 7.09, 3.732], [3.893, 5.704, 4.021], [2.344, 2.254, 6.367], [6.228, 3.482, 1.381], [3.831, 0.17, 1.798], [3.388, 0.172, 6.365], [6.391, 3.75, 6.966], [4.602, 9.864, 4.228], [7.808, 4.528, 3.1], [1.013, 4.524, 0.428], [1.483, 2.44, 9.38], [2.829, 1.264, 3.994], [1.142, 4.413, 6.143], [7.01, 5.808, 5.219], [5.713, 1.135, 0.567], [8.113, 9.767, 2.965], [8.522, 3.926, 0.466], [4.785, 9.815, 8.775], [10.07, 3.715, 2.313], [9.213, 1.542, 8.771], [0.969, 6.988, 3.064], [5.724, 3.943, 4.4], [8.498, 7.204, 6.978], [7.832, 3.183, 5.154], [9.941, 2.388, 6.601], [2.324, 4.402, 2.538], [9.327, 9.842, 6.931]]}}, "run_times": ["melt and quench on the learned potential PET-MAD-S 1.6, 6 runs (98 to 102 atoms): 4,867 to 5,842 s each on 4 vCPUs (AMD EPYC).", "tight r²SCAN relaxation in our DFT code, 6 runs (98 to 102 atoms): 31 to 80 s each on 16 vCPUs (AMD EPYC, Intel Xeon).", "r²SCAN relaxations in our DFT code at a strain of each sign, 30 runs (98 to 102 atoms): 37 to 88 s each on 16 vCPUs (AMD EPYC, Intel Xeon)."]}